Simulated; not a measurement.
{"material": "amorphous Mg₀.₈Si₀.₂O₀.₇₃N₀.₃₁ on monolayer MoS₂", "family": "amorphous insulators on monolayer channels", "design": {"channel": "MoS2", "host": "Mg", "guest": "Si", "share": 0.2, "nitrogen": 0.3}, "what": "one cell of amorphous Mg₀.₈Si₀.₂O₀.₇₃N₀.₃₁", "formula": "Mg52N20O48Si13", "method": "Quenched from the melt with the learned potential PET-MAD, which also gave the vibrations, and relaxed with its cell in r²SCAN (our DFT code). The gap with vibrations is from one snapshot, so its difference from the gap at rest is noisy. A gap is at Γ. It passes over one filled level for every 20 anions, and up to as many empty ones that are spread over fewer than ten atoms. The optical permittivity is from r²SCAN in VASP.", "check_against_measurements": {"summary": "This method failed its check, against 20 barriers for holes by photoemission on MoS₂ and WS₂ of one or more layers. A change of insulator was 1.31 eV off (root mean square), where 0.5 was allowed and predicting no change gives 1.28. The values were 1.0 eV off, and the worst, one each of TiO₂ and ZnO, 2.5 eV. Three changes of channel on silica were 0.95 eV off, against 0.57. Six conduction edges by internal photoemission were from 0.4 eV too low to 1.4 eV too high. These figures are from before hydrogen was tethered to the anions in the melt. The channel's gap, which the barrier for electrons subtracts, is unchecked, as are the density, the permittivity and the bonds.", "properties": {}}, "caveats": ["By our own rule, a cell is partly crystallised if its cations' strongest Bragg peak is over half a perfect crystal's. Glassy ones have 0.15 to 0.4 of it, and some lie between.", "The hybrid's gaps of these glasses can miss those of real films by about 2 eV either way. Silica's is 9.9 eV against a measured 8.9 (Afanas'ev and Stesmans, 2000)."], "quench_ps": 14.7, "partly_crystallised": false, "density_g_cm3": 2.866, "optical_permittivity_zz": 3.217, "gap_ev": {"r2scan": 2.719, "hse06": 3.512, "dielectric_dependent_pbe0": 4.729, "dielectric_dependent_pbe0_with_vibrations": 4.539}, "cations": {"Mg": {"anions_around": 4.596, "median_bond_angstrom": 2.078}, "Si": {"anions_around": 4.0, "median_bond_angstrom": 1.683}}, "largest_force_left_ev_angstrom": 0.024, "structure_from_learned_potential": {"lattice_angstrom": [[11.581, 0.0, 0.0], [0.0, 11.581, 0.0], [0.0, 0.0, 11.581]], "sites_fractional": [["Mg", 0.7014, 0.2328, 0.9104], ["O", 0.2821, 0.8554, 0.2044], ["Mg", 0.88, 0.0881, 0.7033], ["Mg", 0.4238, 0.6855, 0.6241], ["N", 0.3688, 0.1527, 0.3359], ["Mg", 0.4965, 0.397, 0.7515], ["Mg", 0.7632, 0.6072, 0.0782], ["O", 0.0786, 0.8107, 0.5733], ["O", 0.2538, 0.4518, 0.3012], ["O", 0.7856, 0.9437, 0.2028], ["N", 0.7519, 0.1697, 0.599], ["Mg", 0.5891, 0.8199, 0.935], ["Mg", 0.2659, 0.7472, 0.0671], ["O", 0.4831, 0.6902, 0.4524], ["N", 0.0745, 0.6096, 0.2417], ["N", 0.7248, 0.4065, 0.9833], ["Mg", 0.7301, 0.7478, 0.4837], ["Mg", 0.4374, 0.896, 0.1239], ["Si", 0.3543, 0.2049, 0.6413], ["O", 0.0828, 0.3757, 0.6505], ["Si", 0.9697, 0.5255, 0.1893], ["Mg", 0.8105, 0.5596, 0.5995], ["Mg", 0.0254, 0.2973, 0.8032], ["N", 0.7836, 0.302, 0.2881], ["O", 0.2705, 0.6042, 0.6583], ["Mg", 0.3094, 0.0421, 0.4648], ["Mg", 0.3916, 0.1124, 0.9092], ["Mg", 0.4664, 0.9734, 0.6716], ["O", 0.1602, 0.4591, 0.8699], ["Mg", 0.4754, 0.6279, 0.0297], ["Mg", 0.2941, 0.569, 0.8272], ["Mg", 0.5254, 0.0519, 0.3174], ["Si", 0.1671, 0.5573, 0.3423], ["N", 0.3826, 0.8849, 0.5347], ["Mg", 0.0631, 0.9656, 0.0924], ["N", 0.1408, 0.1087, 0.1545], ["O", 0.786, 0.6169, 0.8997], ["O", 0.8468, 0.1775, 0.8483], ["O", 0.113, 0.8214, 0.015], ["N", 0.5092, 0.8689, 0.3037], ["Mg", 0.5434, 0.3792, 0.004], ["O", 0.913, 0.0418, 0.3639], ["N", 0.6135, 0.9558, 0.0479], ["O", 0.4773, 0.37, 0.1601], ["O", 0.6233, 0.6994, 0.0818], ["O", 0.6265, 0.0257, 0.7337], ["O", 0.8609, 0.7655, 0.0454], ["N", 0.8794, 0.4063, 0.5159], ["Mg", 0.1199, 0.2116, 0.5817], ["Mg", 0.6481, 0.8376, 0.1894], ["O", 0.3634, 0.9873, 0.8069], ["O", 0.7651, 0.8428, 0.8673], ["Mg", 0.7592, 0.1218, 0.2389], ["Mg", 0.3727, 0.8269, 0.8433], ["Mg", 0.1513, 0.6651, 0.5498], ["O", 0.2274, 0.1685, 0.9255], ["Mg", 0.2143, 0.9119, 0.6168], ["Mg", 0.9524, 0.3152, 0.3568], ["Mg", 0.1826, 0.0709, 0.7862], ["N", 0.4045, 0.0665, 0.0881], ["O", 0.7306, 0.4805, 0.7401], ["Si", 0.1128, 0.799, 0.8732], ["O", 0.8347, 0.5528, 0.2255], ["Si", 0.5498, 0.0848, 0.0681], ["N", 0.2524, 0.0986, 0.6246], ["O", 0.5145, 0.5327, 0.6457], ["Mg", 0.6865, 0.8642, 0.7065], ["Mg", 0.3789, 0.719, 0.2954], ["O", 0.6215, 0.8732, 0.5209], ["O", 0.9723, 0.5546, 0.0498], ["O", 0.3711, 0.2657, 0.7727], ["Mg", 0.032, 0.5556, 0.8023], ["Mg", 0.2397, 0.4497, 0.5943], ["O", 0.8095, 0.1722, 0.0661], ["Mg", 0.6084, 0.3187, 0.2539], ["Mg", 0.7768, 0.4685, 0.3663], ["N", 0.0239, 0.2494, 0.9845], ["O", 0.6691, 0.0935, 0.3842], ["O", 0.1547, 0.9751, 0.4181], ["O", 0.868, 0.9401, 0.6197], ["O", 0.6277, 0.2721, 0.7565], ["O", 0.7691, 0.7159, 0.652], ["Si", 0.0087, 0.46, 0.5599], ["Mg", 0.8361, 0.334, 0.1223], ["O", 0.5868, 0.3659, 0.418], ["Mg", 0.2415, 0.2975, 0.3823], ["O", 0.5924, 0.1564, 0.1855], ["Mg", 0.9918, 0.9316, 0.4942], ["Mg", 0.7206, 0.2421, 0.4438], ["N", 0.4911, 0.1527, 0.6003], ["Mg", 0.0741, 0.419, 0.0173], ["Mg", 0.4633, 0.2571, 0.4576], ["Si", 0.9147, 0.1518, 0.9714], ["Si", 0.8572, 0.743, 0.9058], ["Mg", 0.2841, 0.0312, 0.214], ["O", 0.0368, 0.1508, 0.7175], ["O", 0.992, 0.3869, 0.1965], ["Mg", 0.5555, 0.5268, 0.4825], ["Mg", 0.3997, 0.2207, 0.1762], ["O", 0.8426, 0.8402, 0.402], ["Mg", 0.3316, 0.4592, 0.1528], ["Mg", 0.7784, 0.3287, 0.6641], ["Mg", 0.9352, 0.7802, 0.6671], ["O", 0.0866, 0.2319, 0.4123], ["O", 0.5499, 0.1898, 0.9674], ["N", 0.4271, 0.4766, 0.9138], ["Si", 0.1541, 0.2027, 0.046], ["Mg", 0.008, 0.7353, 0.127], ["Si", 0.6223, 0.1533, 0.6704], ["O", 0.982, 0.581, 0.6383], ["Mg", 0.7517, 0.0043, 0.4981], ["O", 0.3561, 0.6242, 0.1511], ["O", 0.9196, 0.4305, 0.8374], ["O", 0.231, 0.7175, 0.8735], ["O", 0.7115, 0.5855, 0.4616], ["N", 0.3208, 0.3128, 0.5438], ["Mg", 0.1576, 0.8291, 0.3235], ["O", 0.2334, 0.6794, 0.3861], ["O", 0.2289, 0.3283, 0.0741], ["N", 0.5264, 0.7731, 0.7635], ["Mg", 0.6263, 0.6292, 0.7354], ["O", 0.4191, 0.7891, 0.9976], ["O", 0.1394, 0.9066, 0.7892], ["Mg", 0.0732, 0.0904, 0.3199], ["Si", 0.497, 0.8378, 0.4519], ["Mg", 0.2907, 0.3474, 0.9025], ["O", 0.9436, 0.0149, 0.9824], ["N", 0.1133, 0.5054, 0.4691], ["Mg", 0.7931, 0.9399, 0.0256], ["Si", 0.8911, 0.9157, 0.2929], ["N", 0.9858, 0.7303, 0.8359], ["N", 0.013, 0.8734, 0.2329], ["Si", 0.79, 0.4741, 0.8715]]}, "structure_after_r2scan": {"lattice_angstrom": [[11.637, -0.148, -0.04], [-0.148, 11.44, -0.016], [-0.04, -0.016, 11.655]], "sites_fractional": [["Mg", 0.6978, 0.2335, 0.9054], ["O", 0.2821, 0.8495, 0.2011], ["Mg", 0.8688, 0.089, 0.7005], ["Mg", 0.4421, 0.6805, 0.6314], ["N", 0.3658, 0.1485, 0.3366], ["Mg", 0.4962, 0.3938, 0.7536], ["Mg", 0.7568, 0.6132, 0.0782], ["O", 0.0983, 0.8195, 0.5907], ["O", 0.2459, 0.4482, 0.3064], ["O", 0.7985, 0.9678, 0.1944], ["N", 0.7456, 0.1696, 0.5912], ["Mg", 0.5939, 0.8171, 0.9411], ["Mg", 0.2648, 0.7453, 0.0649], ["O", 0.5025, 0.6895, 0.463], ["N", 0.0707, 0.6146, 0.2596], ["N", 0.7222, 0.4098, 0.9813], ["Mg", 0.7097, 0.742, 0.478], ["Mg", 0.4432, 0.8927, 0.1249], ["Si", 0.3483, 0.1984, 0.644], ["O", 0.0804, 0.3843, 0.6536], ["Si", 0.979, 0.5258, 0.1889], ["Mg", 0.8124, 0.5611, 0.5943], ["Mg", 0.0173, 0.3056, 0.7994], ["N", 0.7783, 0.3053, 0.286], ["O", 0.2878, 0.6058, 0.6623], ["Mg", 0.3035, 0.0288, 0.4702], ["Mg", 0.3809, 0.0979, 0.9026], ["Mg", 0.484, 0.9583, 0.6715], ["O", 0.1646, 0.4598, 0.8667], ["Mg", 0.4734, 0.6224, 0.034], ["Mg", 0.2972, 0.5691, 0.8297], ["Mg", 0.5211, 0.0515, 0.3182], ["Si", 0.169, 0.5592, 0.3507], ["N", 0.3834, 0.8767, 0.5418], ["Mg", 0.0517, 0.9659, 0.089], ["N", 0.1368, 0.1081, 0.1521], ["O", 0.7814, 0.6211, 0.8979], ["O", 0.845, 0.1859, 0.8437], ["O", 0.113, 0.8208, 0.0199], ["N", 0.5049, 0.8675, 0.3095], ["Mg", 0.5407, 0.3774, 0.003], ["O", 0.9131, 0.0107, 0.3909], ["N", 0.6121, 0.958, 0.0527], ["O", 0.473, 0.3732, 0.1583], ["O", 0.62, 0.701, 0.0907], ["O", 0.634, 0.0282, 0.7357], ["O", 0.8599, 0.7667, 0.0457], ["N", 0.8879, 0.4115, 0.508], ["Mg", 0.1194, 0.2207, 0.5785], ["Mg", 0.6596, 0.8399, 0.214], ["O", 0.3669, 0.9692, 0.7928], ["O", 0.7673, 0.8475, 0.8689], ["Mg", 0.7473, 0.129, 0.225], ["Mg", 0.3845, 0.8142, 0.8443], ["Mg", 0.1875, 0.6858, 0.549], ["O", 0.2249, 0.1645, 0.9243], ["Mg", 0.2423, 0.9166, 0.6655], ["Mg", 0.9506, 0.3134, 0.356], ["Mg", 0.1497, 0.0866, 0.7868], ["N", 0.3993, 0.0615, 0.0842], ["O", 0.7457, 0.4778, 0.7385], ["Si", 0.111, 0.8039, 0.8793], ["O", 0.8399, 0.5465, 0.2102], ["Si", 0.5436, 0.0855, 0.0644], ["N", 0.2394, 0.0946, 0.6298], ["O", 0.5281, 0.5265, 0.6486], ["Mg", 0.6974, 0.8649, 0.7065], ["Mg", 0.3779, 0.7245, 0.2876], ["O", 0.621, 0.882, 0.526], ["O", 0.9976, 0.5649, 0.0542], ["O", 0.3693, 0.2611, 0.7729], ["Mg", 0.0386, 0.5626, 0.8018], ["Mg", 0.2418, 0.452, 0.5973], ["O", 0.8063, 0.1822, 0.0588], ["Mg", 0.6019, 0.3254, 0.2547], ["Mg", 0.7901, 0.4741, 0.3603], ["N", 0.0272, 0.2488, 0.9766], ["O", 0.6716, 0.0876, 0.3737], ["O", 0.1606, 0.9718, 0.399], ["O", 0.874, 0.9374, 0.6172], ["O", 0.6268, 0.2733, 0.7511], ["O", 0.7684, 0.7163, 0.6455], ["Si", 0.0126, 0.4712, 0.5619], ["Mg", 0.8286, 0.3453, 0.1231], ["O", 0.5772, 0.358, 0.4187], ["Mg", 0.2376, 0.287, 0.3788], ["O", 0.5817, 0.1629, 0.1822], ["Mg", 0.0252, 0.9508, 0.5141], ["Mg", 0.7112, 0.2404, 0.4367], ["N", 0.4844, 0.1461, 0.6026], ["Mg", 0.0734, 0.4205, 0.0081], ["Mg", 0.4534, 0.2515, 0.4607], ["Si", 0.9108, 0.158, 0.9672], ["Si", 0.8579, 0.7477, 0.9066], ["Mg", 0.2772, 0.0248, 0.2153], ["O", 0.0229, 0.1609, 0.7067], ["O", 0.9932, 0.3851, 0.1937], ["Mg", 0.56, 0.5185, 0.4855], ["Mg", 0.4001, 0.216, 0.1762], ["O", 0.788, 0.8143, 0.3465], ["Mg", 0.324, 0.4543, 0.1596], ["Mg", 0.7767, 0.3294, 0.6557], ["Mg", 0.943, 0.7765, 0.6639], ["O", 0.0799, 0.2236, 0.4092], ["O", 0.5457, 0.1899, 0.9632], ["N", 0.4295, 0.4765, 0.911], ["Si", 0.1523, 0.2017, 0.0431], ["Mg", 0.005, 0.7342, 0.1274], ["Si", 0.6188, 0.153, 0.6668], ["O", 0.9772, 0.5869, 0.6429], ["Mg", 0.7584, 0.0061, 0.4909], ["O", 0.35, 0.6197, 0.1493], ["O", 0.9276, 0.4414, 0.8555], ["O", 0.2263, 0.721, 0.8686], ["O", 0.7136, 0.5766, 0.4578], ["N", 0.3105, 0.306, 0.546], ["Mg", 0.1523, 0.8201, 0.3143], ["O", 0.2454, 0.6819, 0.3845], ["O", 0.2283, 0.3289, 0.071], ["N", 0.5371, 0.7697, 0.7675], ["Mg", 0.6391, 0.6269, 0.7413], ["O", 0.4201, 0.7833, 0.9989], ["O", 0.1341, 0.9213, 0.8089], ["Mg", 0.0644, 0.0787, 0.3134], ["Si", 0.4965, 0.8379, 0.4568], ["Mg", 0.2922, 0.3448, 0.9022], ["O", 0.9372, 0.0198, 0.9775], ["N", 0.1232, 0.5202, 0.4822], ["Mg", 0.7887, 0.9447, 0.0259], ["Si", 0.8825, 0.9077, 0.2911], ["N", 0.9845, 0.7349, 0.8381], ["N", 0.0068, 0.8735, 0.2329], ["Si", 0.7942, 0.4762, 0.8729]]}, "run_times": ["r²SCAN and HSE06 on the channel in our DFT code, 2 runs (3 to 12 atoms): 8 to 30 s each on 16 vCPUs (AMD EPYC, Intel Xeon).", "melt, quench and vibrations of the glass with PET-MAD, 6 runs (133 atoms): 2,337 to 3,149 s each on 4 vCPUs (AMD EPYC).", "r²SCAN relaxation of the glass in our DFT code, 6 runs (133 atoms): 149 to 361 s each on 16 vCPUs (AMD EPYC, Intel Xeon).", "levels of the glass in our DFT code, once with HSE06 and twice with dielectric-dependent PBE0, 6 runs (133 atoms): 225 to 472 s each on 16 vCPUs (AMD EPYC, Intel Xeon).", "melt and quench of the film with PET-MAD, 16 runs (161 atoms): 2,232 to 3,647 s each on 4 vCPUs (AMD EPYC).", "relaxation of the sheet on the film with PET-MAD and D3, 16 runs (197 atoms): 511 to 706 s each on 4 vCPUs (AMD EPYC).", "r²SCAN+rVV10 relaxation of the stack in our DFT code, 16 runs (197 atoms): 86 to 236 s each on 16 vCPUs (AMD EPYC, Intel Xeon)."]}